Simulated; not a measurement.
{"formula": "Cs2Li2P2Se6", "space_group": "C2/m", "property": "band gap", "method": {"name": "HSE06, without phonons or spin–orbit coupling, but for the values that name the coupling", "program": "dft", "known_error": "In our tests on 150 semiconductors to which it gave 1 to 4 eV, HSE06 missed the measured gap by 0.3 eV on average, and was up to about 1 eV too narrow in ionic ones."}, "notes": ["Coordinates of k are in the reciprocal axes of the conventional cell."], "structure": {"cell": {"a": 13.009, "b": 7.549, "c": 7.357, "beta": 99.39}, "sites": [["Cs", "4i", 0.1587, 0, 0.3357], ["Li", "4g", 0, 0.3132, 0], ["P", "4i", 0.4804, 0, 0.3435], ["Se", "4i", 0.372, 0, 0.7644], ["Se", "8j", 0.1046, 0.2546, 0.7372]], "relaxed_in": "r²SCAN+rVV10", "starting_structure": "a calculated one from the Alexandria database"}, "values": {"band_gap_eV": 2.4, "gap_type": "indirect", "valence_top_at": "Γ", "conduction_bottom_at": "zone-boundary point k = (0, 0, 0.5)", "least_direct_gap_eV": 2.45, "least_direct_gap_at": "Γ", "band_gap_with_spin_orbit_eV": 2.4}, "ground_state": {"method": "r²SCAN+rVV10", "program": "dft", "energy_above_hull_meV_per_atom": 23, "band_gap_eV": 1.76, "magnetic_order": "none"}, "notes_on_the_results": {"notes": ["Spin–orbit coupling doesn't change the gap in r²SCAN on this structure, and so is taken not to change HSE06's."]}, "run_times": {"this_property": ["HSE06 single point with band energies (12 atoms, 3×3×3 k-mesh, bands at 5 k-points): 21 s on 16 vCPUs (AMD EPYC).", "r²SCAN single point, 2 runs (12 atoms): 8 s (3×3×3 k-mesh) and 27 s (5×5×5 k-mesh) on 4 vCPUs (Intel Xeon).", "r²SCAN single point with band energies (12 atoms, 3×3×3 k-mesh, bands at 75 k-points): 19 s on 16 vCPUs (Intel Xeon).", "r²SCAN single point with band energies (12 atoms, 3×3×3 k-mesh, bands at 23 k-points): 15 s on 4 vCPUs (Intel Xeon).", "r²SCAN+SOC single point with band energies (12 atoms, 3×3×3 k-mesh, with a search for the band edges over many further k-points): 9 s on 16 vCPUs (AMD EPYC).", "Together these used 16 vCPU-minutes.", "Of these, the runs added for a study of the band edges with spin–orbit coupling (methods run: r²SCAN, r²SCAN+SOC) used 11 vCPU-minutes.", "A calculation may also rest on runs that weren't added for it."]}}